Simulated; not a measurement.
{"formula": "CsTl2U3S8", "space_group": "Cm", "property": "magnetic ground state among collinear orders", "method": {"name": "r²SCAN+rVV10", "program": "dft", "known_error": "On compounds of Ce, Yb and the actinides in our tests, it told rightly whether a magnet has a net moment or is an antiferromagnet in 29 of 41, and gave moments to 30 of 43 that have no magnetic order. Its competing phases and elements may have used any of our builds. Put on one zero, their energies agreed within 0.13 meV per atom in nine of ten, but about one magnetic run in fifty ended in another state."}, "notes": ["The moments are spins alone, and a site's is that within a sphere whose radius is about 0.4 of its atom's shortest bond.", "A label such as U2 counts that element's sites, in the structure's order.", "The values with spin–orbit coupling rest on a further run, with no atom moved and the spins started along c. All the others leave it out. A small change in an actinide's spin doesn't show that the coupling matters little.", "A partly filled 5f shell has several states in r²SCAN, and a calculation can end in one that is up to 0.1 eV per atom above the lowest, with another gap and another ranking of the magnetic orders. An order of the 5f electrons can distort a crystal far more here than it really does: in our tests it strained a cubic one by 3.5%.", "The moments on uranium are the spins alone, without the orbital moment, which opposes the spin and is usually as large or larger. The real moments on uranium, and their order, may be quite different, or they may vanish.", "r²SCAN puts the filled 5f levels of uranium too high and the empty ones too low, so the real gap may be much wider than r²SCAN's.", "The ground state's two gaps alone don't show whether spin–orbit coupling has inverted the bands.", "With spin–orbit coupling a gap in r²SCAN+rVV10 is usually too narrow, unless the bands are inverted, so it needn't be nearer the real one than the gap without."], "caution": "Some of these results are doubtful; see the notes after them.", "structure": {"cell": {"a": 13.795, "b": 8.178, "c": 10.2, "beta": 128.36}, "sites": [["Cs", "2a", 0, 0, 0], ["Tl", "2a", 0.2897, 0, 0.9618], ["Tl", "2a", 0.6254, 0, 0.1741], ["U", "2a", 0.2829, 0, 0.545], ["U", "4b", 0.0283, 0.2519, 0.5341], ["S", "2a", 0.0225, 0, 0.6937], ["S", "2a", 0.0337, 0, 0.3606], ["S", "2a", 0.5287, 0, 0.7177], ["S", "2a", 0.5378, 0, 0.3761], ["S", "4b", 0.2749, 0.2236, 0.7237], ["S", "4b", 0.2829, 0.22, 0.3557]], "relaxed_in": "r²SCAN+rVV10", "starting_structure": "a calculated one from the Alexandria database"}, "values": {"magnetic_order": "ferromagnetic", "kind_of_order_is_decided_in_this_method": false, "net_moment_μB_per_formula_unit": 5.0, "magnetisation_T": 0.13, "site_moments_μB": {"U2": 1.77, "U1": 1.48, "S3": -0.07, "S2": -0.07, "S5": -0.08, "S1": -0.08, "S6": -0.08, "S4": -0.08}, "with_spin_orbit": {"sizes_of_spin_moments_μB": {"U": {"from": 1.38, "to": 1.63}}, "net_spin_moment_μB_per_formula_unit": 4.69}, "without_it_on_the_same_k_points": {"sizes_of_spin_moments_μB": {"U": {"from": 1.49, "to": 1.77}}, "net_spin_moment_μB_per_formula_unit": 5.0}}, "ground_state": {"method": "r²SCAN+rVV10", "program": "dft", "energy_above_hull_meV_per_atom": 68}, "notes_on_the_results": {"notes": ["Opposed spins lay about as low or lower in the rougher runs, and that order may not have been relaxed in the structure by which parallel spins then gained, so the kind of order isn't decided.", "By their coarse meshes of k-points, the list's energies can be several meV off.", "The runs in the list of orders had another structure, spin state or filling of the orbitals than the ground state, so their energies don't measure the coupling of its spins.", "The crystal's relaxation moved far from the starting structure.", "The crystal's relaxation began in space group R3m with 14 atoms in the primitive cell, and didn't keep that symmetry.", "This is the lowest state found from 13 collinear starts. The list's distances and energies, per U, are from rougher runs with fewer k-points, on one structure from earlier in the search, far from the final one. One opposed order ends in a cell of another shape, which differs from this one by a strain of up to 12%, and lies 34 meV per U above this state. That isn't a coupling of the spins. The list leaves out further states, from +17.7 up.", "Parallel spins gain 66 meV per U by a distortion that changes the crystal's symmetry, to which an opposed order led. Much of that gain may come from another filling of the f orbitals, and not from the atoms' moves."]}}